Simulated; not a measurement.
{"formula": "SrGeOSe2", "space_group": "P2_12_12_1", "property": "surface energy and band edges", "of": {"face": "(0 0 1)", "termination": "Se, with Sr at 1.06 Å beneath it as cut"}, "method": {"name": "r²SCAN on a slab, with HSE06 for the band edges that are marked so", "program": "dft", "known_error": "In our tests on ten faces, ionisation energies were on average 0.4 eV off in HSE06 and 0.8 in r²SCAN, and up to 1.1 and 1.7 too low (MgO), and seven faces' affinities 0.3 and 0.4 eV off on average, and up to 0.9 and 1.2; the surface energy is untested."}, "notes": ["The band edges are the crystal's own, and leave out the face's states in the gap.", "The cut breaks 10.2 Sr–Se (3.20 to 3.23 Å) bonds per nm², for the two new faces together.", "The slab is bare and stoichiometric. A learned potential (PET-OMat) chose its cut and starting positions, from which r²SCAN relaxed it, with its middle held. A reconstruction may have been missed.", "The remaining notes are on the crystal's structure and ground state.", "The gap in r²SCAN is typically 20 to 30% too narrow, by our tests."], "values": {"surface_energy_J_per_m2": 0.45, "ionisation_energy_eV": 5.58, "electron_affinity_eV": 2.68, "ionisation_energy_hse06_eV": 5.95, "electron_affinity_hse06_eV": 2.51, "gap_at_face_eV": 2.77, "filled_surface_states_above_valence_top_eV": 0.13, "tensile_surface_stress_averaged_over_directions_N_per_m": 0.3, "outer_atoms_move_out_from_slab_middle_A": {"Se": -0.03}}, "structure": {"cell": {"a": 4.695, "b": 8.38, "c": 12.666}, "sites": [["Sr", "4a", 0.0816, 0.0668, 0.146], ["Ge", "4a", 0.2325, 0.3393, 0.5671], ["O", "4a", 0.0209, 0.82, 0.0384], ["Se", "4a", 0.0777, 0.2502, 0.7297], ["Se", "4a", 0.079, 0.4132, 0.0324]], "relaxed_in": "r²SCAN", "starting_structure": "a calculated one from the Open Quantum Materials Database", "slab": {"atoms": 40, "thickness_A": 25.3, "surface_cell": {"a": 4.7, "b": 8.38, "gamma": 90.0}}}, "ground_state": {"method": "r²SCAN", "program": "dft", "energy_above_hull_meV_per_atom": 0, "magnetic_order": "none"}, "run_times": {"this_property": ["The learned potential PET-OMat, first guess at the structure, which DFT may not use (20 atoms): 16 s on 4 vCPUs (AMD EPYC).", "The learned potential PET-OMat, screening and relaxations of candidate slabs, 4 runs: from 1.8 min (at most 128 atoms, 1 face) to 12 min (at most 128 atoms, 14 faces) on 16 vCPUs, summing to 20 min.", "r²SCAN relaxation in a fixed cell, 6 runs (cell with vacuum): from 18 s (20 atoms, 8 k-points, 5 steps) to 2.1 min (120 atoms, 2 k-points, 7 steps) on 16 vCPUs (AMD EPYC), summing to 6.3 min.", "r²SCAN single point, 6 runs: from 21 s (20 atoms, 6 k-points, cell with vacuum) to 45 s (20 atoms, 48 k-points) on 4 vCPUs (AMD EPYC), summing to 3.4 min.", "r²SCAN single point, 6 runs (cell with vacuum): from 31 s (40 atoms, 15 k-points) to 2.8 min (120 atoms, 6 k-points) on 16 vCPUs (AMD EPYC), summing to 6.9 min.", "r²SCAN single point with band energies, 3 runs (cell with vacuum): from 74 s (40 atoms, 15 k-points, bands at 22 k-points) to 5.9 min (120 atoms, 6 k-points, bands at 10 k-points) on 16 vCPUs (AMD EPYC), summing to 9.0 min.", "r²SCAN single point with band energies, 2 runs (20 atoms, bands at 1 k-point): 26 s (20 k-points) and 30 s (30 k-points) on 4 vCPUs (AMD EPYC).", "HSE06 single point with band energies (20 atoms, 30 k-points, bands at 3 k-points): 36 s on 32 vCPUs (AMD EPYC).", "HSE06 single point, 3 runs (cell with vacuum): from 32 s (20 atoms, 6 k-points) to 4.2 min (80 atoms, 2 k-points) on 16 vCPUs (AMD EPYC), summing to 6.0 min.", "Together these used 14 vCPU-hours.", "These runs were for 3 cuts of its faces together."]}}